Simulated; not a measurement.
{"formula": "La2Sn3Bi3", "space_group": "Pmmm", "property": "plasma frequency and Fermi velocity", "method": {"name": "r²SCAN+rVV10", "program": "The DFT code and BoltzTraP2 26.3.1", "known_error": "In our tests on 28 metals, its plasma frequencies missed the measured ones by 13% in the median and were mostly too high, most of all in the magnets Fe and FeSn, at 1.7 and 2.6 times the measured."}, "notes": ["BoltzTraP2 interpolated the bands from 2730 irreducible k-points. The sums over the Fermi surface are at 300 K, without spin–orbit coupling. The plasma frequency is Drude's, unscreened. All electrons are taken to have one mean free path λ, which isn't calculated. Correlations that make electrons heavier are left out."], "structure": {"cell": {"a": 4.829, "b": 5.059, "c": 9.536}, "sites": [["La", "2q", 0, 0, 0.2473], ["Sn", "1e", 0, 0.5, 0], ["Sn", "2t", 0.5, 0.5, 0.2391], ["Bi", "1b", 0.5, 0, 0], ["Bi", "1d", 0.5, 0, 0.5], ["Bi", "1g", 0, 0.5, 0.5]], "relaxed_in": "r²SCAN+rVV10", "starting_structure": "a calculated one from the Alexandria database"}, "values": {"plasma_frequency_eV": 6.34, "rms_fermi_velocity_1e5_m_per_s": 8.1, "resistivity_times_mean_free_path_1e-16_ohm_m2": 10.7, "lowest_plasma_frequency_eV": 5.69, "highest_plasma_frequency_eV": 6.88, "resistivity_times_mean_free_path_along_best_axis_1e-16_ohm_m2": 9.37, "resistivity_times_mean_free_path_along_worst_axis_1e-16_ohm_m2": 12.8}, "ground_state": {"method": "r²SCAN+rVV10", "program": "dft", "energy_above_hull_meV_per_atom": 62, "magnetic_order": "none"}, "notes_on_the_results": {"notes": ["The plasma frequency is 6.88 eV along b, 6.40 along a and 5.69 along c, with a root mean square of 6.34. On their own k-mesh, these sums have 0.68 states per eV and atom at the Fermi level.", "The resistivity times λ is 9.37 × 10⁻¹⁶ Ω m² along b, 10.3 along a and 12.8 along c, with a harmonic mean of 10.7.", "The remaining notes are on the crystal's structure and ground state.", "Another structure of this formula, one from Alexandria in space group Pmmm too but with its atoms arranged differently, lies 5 meV per atom below the crystal."]}, "run_times": {"this_property": ["r²SCAN+rVV10 single point with band energies, 10 runs (8 atoms, 180 k-points): from 8 s (bands at 69 k-points) to 30 s (bands at 1,365 k-points) on 16 vCPUs, summing to 3.1 min.", "BoltzTraP2, band interpolation and Boltzmann transport, 5 runs (8 atoms, 8 bands): from 9 s (69 irreducible k-points) to 52 s (2,730 irreducible k-points) on 4 vCPUs (AMD EPYC), summing to 99 s.", "Together these used 56 vCPU-minutes."]}}